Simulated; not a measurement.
{"material": "amorphous As₄₁Ge₂₈Se₃₁", "nominal_atomic_percent": {"As": 41.0, "Ge": 28.0, "Se": 31.0}, "how_its_cells_were_made": "A learned potential (a NEP) cooled 6 melts of about 100 atoms (starting temperature 1200 K) at 0.7 K/ps, under 0.3 GPa, and another, PET-MAD, annealed them. VASP, in r²SCAN+rVV10 without spin, then relaxed each glass's atoms and volume at 0 K. The melts were cooled under a load, which was chosen to bring six trial glasses near their measured densities. So fast a quench leaves more disorder than a real glass has, and the composition may really crystallise or unmix.", "cell": "Number 3 of 6. One cell's values scatter about the glass's.", "atoms_in_the_cell": {"As": 40, "Ge": 27, "Se": 30}, "structure": {"method": "A learned potential's quench, last relaxed in r²SCAN+rVV10 by our DFT code.", "cubic_cell_side_angstrom": 13.839, "positions_angstrom": {"As": [[8.43, 4.55, 8.55], [10.36, 7.85, 10.01], [8.74, 4.74, 0.64], [0.19, 5.22, 13.12], [7.52, 4.07, 5.17], [9.08, 1.12, 8.95], [2.4, 7.03, 10.54], [8.76, 6.48, 2.47], [6.29, 6.52, 2.55], [7.13, 2.72, 3.2], [1.73, 5.22, 1.29], [5.53, 11.02, 6.17], [3.96, 8.56, 9.43], [13.66, 10.1, 9.79], [12.05, 3.99, 0.12], [5.72, 5.64, 4.78], [1.06, 13.39, 8.45], [6.35, 4.32, 1.41], [11.7, 3.38, 10.44], [3.43, 12.56, 0.44], [0.03, 7.66, 10.03], [2.44, 11.84, 12.1], [8.89, 8.61, 1.0], [1.49, 10.93, 8.17], [0.9, 1.46, 2.31], [7.77, 11.09, 7.21], [12.67, 13.13, 9.4], [2.72, 3.08, 2.08], [11.9, 2.0, 12.46], [5.65, 0.72, 7.71], [4.8, 0.35, 3.52], [8.26, 7.34, 12.87], [11.27, 12.23, 7.52], [9.55, 5.55, 4.61], [10.32, 6.33, 11.98], [8.54, 12.54, 3.78], [12.51, 12.24, 5.41], [5.05, 0.57, 13.83], [8.96, 7.49, 6.0], [6.49, 7.39, 6.34]], "Ge": [[6.78, 12.77, 11.51], [9.32, 2.85, 2.13], [13.56, 6.96, 7.71], [9.43, 4.37, 10.79], [9.03, 13.53, 10.93], [11.19, 9.48, 0.98], [11.56, 1.42, 8.86], [13.0, 3.19, 2.25], [11.44, 9.91, 8.51], [7.89, 13.59, 7.3], [2.58, 5.39, 8.72], [6.13, 12.23, 4.08], [1.55, 3.68, 11.73], [1.61, 1.07, 4.64], [0.06, 0.21, 6.29], [0.25, 10.49, 6.09], [11.95, 12.05, 12.79], [9.85, 6.46, 8.07], [3.29, 2.23, 13.73], [1.02, 10.4, 13.64], [9.54, 1.4, 12.66], [0.5, 9.53, 2.65], [6.41, 5.96, 8.37], [8.24, 9.12, 10.92], [5.27, 10.93, 0.59], [5.27, 1.93, 5.51], [4.13, 10.15, 11.32]], "Se": [[12.64, 9.52, 12.81], [10.2, 11.44, 11.05], [1.38, 1.43, 12.5], [2.93, 2.64, 5.79], [4.93, 8.91, 13.2], [5.61, 10.24, 2.81], [8.97, 0.76, 1.0], [11.16, 2.56, 3.62], [11.86, 5.3, 7.45], [4.3, 12.63, 7.41], [0.36, 11.7, 1.68], [2.82, 12.94, 4.08], [9.03, 10.69, 5.21], [12.46, 8.72, 6.45], [5.98, 7.34, 10.29], [10.64, 11.75, 1.06], [4.67, 4.31, 8.36], [5.14, 0.61, 11.41], [0.06, 5.29, 2.97], [7.32, 11.81, 13.63], [1.72, 6.23, 6.66], [8.89, 0.53, 5.27], [5.92, 11.12, 10.07], [3.82, 4.12, 12.34], [7.9, 3.05, 12.05], [12.17, 8.59, 2.94], [1.81, 9.46, 4.59], [12.56, 2.11, 6.79], [1.19, 3.58, 9.38], [1.89, 8.52, 0.98]]}}, "density": {"method": "The volume that VASP's r²SCAN+rVV10 gave after the learned potential's quench.", "known_error": "It was about 4% under the measured density in 32 chalcogenide glasses and films.", "g_per_cm3": 4.59}, "thermal_conductivity": {"method": "Calculated by the harmonic theory of Allen and Feldman, in r²SCAN+rVV10 without spin, by our plane-wave PAW DFT code. That relaxed the cell's atoms again at its volume, to 0.003 eV/Å, and found its force constants by perturbation theory, at 300 eV and Γ. They were interpolated to 4×4×4 wavevectors, with the long-ranged forces of the Born charges. A mode's diffusivity sums its couplings to the others by the heat flux, and we gave that sum's delta function a Gaussian's standard deviation of 0.5 meV, which is four spacings of the lower half of the modes. The modes have Bose–Einstein statistics, and the structure is frozen at every temperature. Anharmonicity, the long free paths of sound waves, any electrons' heat and a film's interfaces are left out.", "known_error": "It usually reads low, and it failed its check on changes. For about 35 chalcogenide glasses and films at room temperature, it gave a median of about 0.75 of the measured value, and 0.6 to 1.15 for eight in ten. Most bulk selenides read about 0.7, as did Ge₂Sb₂Te₅, the best-measured film, while one laboratory's films and two Te-rich glasses mostly read high. It followed the changes among bulk Ge–Ga–Se glasses, but among like tellurides it did worse than assuming none. Other temperatures are unchecked, and many such glasses soften or crystallise below 600 K.", "at_300_k_w_per_m_k": 0.17, "along_x_y_and_z_at_300_k_w_per_m_k": [0.178, 0.153, 0.18], "by_temperature_w_per_m_k": {"100 K": 0.15, "150 K": 0.162, "200 K": 0.166, "250 K": 0.169, "300 K": 0.17, "400 K": 0.172, "500 K": 0.173, "600 K": 0.173}}, "dielectric_response": {"method": "Perturbation theory in r²SCAN+rVV10 by our DFT code, on one shifted k-point, with the ions' part from the harmonic modes at Γ. One soft mode can dominate that part in a cell.", "known_error": "These weren't checked against measurements, and defect levels in a quenched cell's gap can inflate them. In 99 chalcogenide cells the electronic constant was a median 6% above that of a method in VASP, and the static one 9%. In this cell, the program warned that the k-points may be too few for this response.", "electronic_dielectric_constant": 10.9, "static_dielectric_constant": 15.0, "mean_born_charges_e": {"As": -0.18, "Ge": 1.93, "Se": -1.5}}, "run_times": ["r²SCAN+rVV10 relaxation, perturbation theory with a field and Allen–Feldman sums in our DFT code (97 atoms): 860 s on 16 vCPUs (AMD EPYC)."]}